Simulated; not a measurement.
{"formula": "KZn4(BO3)3", "space_group": "P2/c", "property": "the gap and the moments in a hybrid functional", "method": {"name": "a hybrid functional, starting from the crystal as relaxed in r²SCAN", "program": "dft", "settings": {"hybrid": "r2SCAN0"}, "run_in": "r²SCAN0", "as_run": ["The DFT code calculated the crystal as relaxed in r²SCAN, with no atom moved, in r²SCAN0, which has 25% exact exchange at every range, with the rest of exchange and correlation from r²SCAN."], "in_general": "Bands and any moments are made self-consistent in the hybrid from the ground state's magnetic order, with atoms held and without spin–orbit coupling. The less a crystal screens, the more exact exchange it needs. In our tests against 125 nonmagnetic solids' measured gaps, HSE06 was mostly nearer where PBE0 gave under 5 eV, which averaged 0.5 too wide. PBE0 was nearer above. Beyond 6.5 eV both fell short. The DFT code gives the levels and the moments, and our own scripts find the band edges among them."}, "notes": ["The DFT code calculated the crystal as relaxed in r²SCAN, with no atom moved, in r²SCAN0, which has 25% exact exchange at every range, with the rest of exchange and correlation from r²SCAN."], "structure": {"cell": {"a": 6.891, "b": 4.99, "c": 12.508, "beta": 92.81}, "sites": [["K", "2e", 0, 0.2012, 0.25], ["Zn", "4g", 0.208, 0.337, 0.5601], ["Zn", "4g", 0.4881, 0.1515, 0.1231], ["B", "2f", 0.5, 0.6557, 0.25], ["B", "4g", 0.1868, 0.1507, 0.9502], ["O", "2f", 0.5, 0.3793, 0.25], ["O", "4g", 0.039, 0.2497, 0.8882], ["O", "4g", 0.2576, 0.1091, 0.4337], ["O", "4g", 0.2742, 0.2943, 0.0347], ["O", "4g", 0.4072, 0.2066, 0.6674]], "relaxed_in": "r²SCAN", "starting_structure": "a measured one from the Crystallography Open Database"}, "values": {"band_gap_by_r²SCAN0_in_eV": 5.8}, "notes_on_the_results": {"notes": ["Band gap (r²SCAN0): 5.80 eV, indirect, from the zone-boundary point k = (0.5, 0.5, 0) to Γ. The least direct gap is 5.83 eV, at Γ. r²SCAN's own gap is 3.43 eV, from the zone-boundary point k = (0.5, 0.5, −0.5) to Γ, and its least direct gap is 3.45 eV. Here k is in the reciprocal axes of the conventional cell."]}, "run_times": {"this_calculation": ["r²SCAN0 single point with band energies (34 atoms, 18 k-points, bands at 6 k-points): 1.9 min on 16 vCPUs (Intel Xeon)."]}}